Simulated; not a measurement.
{"formula": "GaAlSb2", "space_group": "P-4m2", "property": "a dopant's or impurity's charge states, levels and formation energy", "of": {"defect": "Y on Ga's site"}, "series": ["Guests on Ga's site in GaAlSb2 (P-4m2)", "Y on Ga's site in different crystals"], "results": {"r²SCAN+rVV10": {"method": {"name": "r²SCAN+rVV10 supercell at one k-point, searched from several starting structures in PBEsol, corrected for its size, and set against HSE06's band edges, with the energies of the states that are stable or nearly so from a larger supercell of 96 atoms at four k-points", "program": "VASP 6.6.1 for the supercells and the alignment of the band edges, and our DFT code for the host's permittivities, gap in HSE06 and competing phases, with our own scripts for the search, the relaxations and the size correction", "known_error": "As it's run here, against 16 measured levels of s and p elements on a site (12 in Si or Ge), this method was 0.09 eV off on average, or 7% of the gap (34% at worst), where guessing mid-gap is 31% off. That passed our mark. It gave no value for 2 more. The tests of the method as it's run here weren't blind: the calculation, and our rules for which values count, were refined after results on those cases had been seen, though nothing was fitted to them. Formation energies were checked only for 8 interstitial 3d metals in Si, and were 0.43 eV (16%) from measured ones on average, and mostly too low.", "formation_energies": "They are VASP's, all lowered by 0.04 eV, which is our DFT code's difference from it on single points at a charge of 0, each with its own elements. That is because VASP's PAW files here are lighter."}, "values": {"host_band_gap_in_HSE06_eV": 1.09, "stable_charges": [0], "transition_levels": [], "formation_energy_with_fermi_level_at_valence_band_top_eV": {"+2": 2.85, "+1": 2.56, "0": 2.15, "-1": 3.92}, "formation_energy_with_fermi_level_in_mid_gap_eV": 2.15, "growth_for_these_energies": {"favours_the_defect": "most", "chemical_potentials_from_elements_at_0_K_eV": {"Y": -2.4, "Ga": 0.0}, "in_equilibrium_with": ["solid GaSb from the Materials Project", "solid YSb from the Materials Project"]}}, "bader_charges": {"method": "Bader's partition of r²SCAN+rVV10's density in our DFT code, on VASP's structures and spins, in units of e. They are usually much smaller than formal charges.", "by_the_cell's_charge": {"0": {"guest": 1.71, "atom_that_it_replaces": 0.4, "nearest_neighbours": [{"element": "Sb", "count": 4, "mean_charge": -1.48, "in_the_perfect_crystal": -1.12}]}}}, "second_code": {"method": "Our DFT code repeated the stable states in r²SCAN+rVV10 as single points on VASP's structures and spins, with its own PAW files and its own energies of the elements. It then searched each for a lower electronic state, with the spin free and the atoms held. The structures, the band edges, any change in a larger supercell and any hydrogen-like estimate are taken from the first calculation, so those aren't checked.", "formation_energy_from_the_elements_in_mid_gap": {"VASP_eV": -0.21, "dft_eV": -0.25, "difference_as_percent": -18.9}, "search_by_charge": {"0": "It found no state more than 0.05 eV lower."}}}, "HSE06": {"method": {"name": "HSE06 supercell at one k-point, with the atoms relaxed from where r²SCAN+rVV10 left them after a search in PBEsol, and corrected for its size, with r²SCAN+rVV10's changes of energy in a larger supercell of 96 atoms at four k-points", "program": "Our DFT code, after the semilocal runs in VASP 6.6.1, with our own scripts for the search, the relaxations and the size correction", "known_error": "As it's run here, against 18 measured levels of s and p elements on a site (13 in Si or Ge), this method was 0.08 eV off on average, or 9% of the gap (36% at worst), and mostly too high, where guessing mid-gap is 32% off. That passed our mark. The tests of the method as it's run here weren't blind: the calculation, and our rules for which values count, were refined after results on those cases had been seen, though nothing was fitted to them."}, "values": {"host_band_gap_eV": 1.09, "stable_charges": [0], "transition_levels": []}}, "DD-RSH-CAM": {"method": {"name": "DD-RSH-CAM supercell at one k-point, with the atoms relaxed from where r²SCAN+rVV10 left them after a search in PBEsol, and corrected for its size, with r²SCAN+rVV10's changes of energy in a larger supercell of 96 atoms at four k-points", "program": "Our DFT code, after the semilocal runs in VASP 6.6.1, with our own scripts for the search, the relaxations and the size correction", "known_error": "As it's run here, against 16 measured levels of s and p elements on a site (13 in Si or Ge), this method was 0.10 eV off on average, or 10% of the gap (42% at worst), and mostly too high, where guessing mid-gap is 31% off. That passed our mark. It gave no value for 2 more. The tests of the method as it's run here weren't blind: the calculation, and our rules for which values count, were refined after results on those cases had been seen, though nothing was fitted to them."}, "values": {"host_band_gap_eV": 1.16, "stable_charges": [0], "transition_levels": []}}}, "agreement": "The functionals r²SCAN+rVV10, HSE06 and DD-RSH-CAM agree that this defect stays neutral, with no donor or acceptor level. These results aren't independent: the hybrids start from r²SCAN+rVV10's structures and spins, or from each other's, and try no other charge, and r²SCAN+rVV10 takes HSE06's band edges.", "formation_energy_from_the_elements_in_mid_gap": {"about": "The guest comes from its element at 0 K, and any atom that it replaces returns to its own, so no compound limits their chemical potentials. The Fermi level is in the middle of HSE06's gap, and each method has its own lowest charge there. The elements have r²SCAN's structures and magnetic orders in each method, but for weak moments and moves worth under 0.05 eV, and any change that r²SCAN found in a larger supercell is added in each. Unless it's noted otherwise, the r²SCAN and rev-vdW-DF2 values are VASP's, shifted by our DFT code's difference from it on single points in r²SCAN. The HSE06 value comes from the same code and supercells as its levels, with no dispersion forces. The rev-vdW-DF2 value comes from single points in VASP on r²SCAN's structures and spins, at each charge within 0.5 eV of the lowest in r²SCAN. HSE06's and rev-vdW-DF2's formation energies haven't been checked against measurements. HSE06's value rests on elemental Y, and a hybrid is poorly suited to a metal with partly filled d bands.", "r²SCAN+rVV10": {"program": "VASP, shifted towards our DFT code", "charge": 0, "energy_eV": -0.25}, "HSE06": {"program": "our DFT code", "charge": 0, "energy_eV": -0.15, "by_charge_with_fermi_level_at_valence_band_top_eV": {"0": -0.15}}, "rev-vdW-DF2": {"program": "VASP, shifted towards our DFT code", "charge": 0, "energy_eV": 0.07}, "agreement": {"on_the_sign": "too near zero to tell", "spread_eV": 0.32, "spread_as_percent_of_the_mean_size": 204}}, "explaining_quantities": {"about": "These are for the first supercell, and the charges that came out stable, except those whose energy is only an estimate. Each functional relaxes from the last one's structure, and stops once it's predicted to gain under 8 meV more (16 in r²SCAN, after its first step), so distances may be a few hundredths of an Å off its own minimum, or still the last one's. One k-point can split bonds that should be equal, by as much as 6% for a soft centre in a narrow gap, and so a splitting of that size doesn't show a real distortion. A guest's move off its site may be false too. Orbitals are Kohn–Sham ones at the supercell's one k-point, which misses the band edges, and count from that functional's own valence-band top with no correction for the cell's charge, so they aren't transition levels. The nearest atoms needn't all be bonded.", "host_band_edges_on_r²SCAN+rVV10's_structure_with_the_mean_potentials_aligned": {"r²SCAN+rVV10": {"valence_band_top_eV": 0.0, "conduction_band_bottom_eV": 0.73}, "HSE06": {"valence_band_top_eV": -0.23, "conduction_band_bottom_eV": 0.86}}, "host_static_permittivity_in_r²SCAN_principal_values": [13.6, 13.6, 13.6], "r²SCAN+rVV10": {"moments_and_shares": "within VASP's atomic spheres", "nearest_atoms_of_the_replaced_atom_Å": {"Sb": [2.65, 2.65, 2.65, 2.65]}, "by_charge": {"0": {"no_atom_moved_in_this_functional": true, "nearest_atoms_Å": {"Sb": [2.91, 2.91, 2.92, 2.92]}, "guest_off_its_site_Å": 0.07, "largest_move_of_a_host_atom_Å": 0.32, "the_cell's_moment_μB": 0, "highest_filled_orbital": {"eV": -0.22, "percent_on_the_guest": 7}, "lowest_empty_orbital": {"eV": 1.32, "percent_on_the_guest": 27}}}}, "HSE06": {"moments_and_shares": "Hirshfeld's and Voronoi's, in our DFT code", "nearest_atoms_of_the_replaced_atom_Å": {"Sb": [2.65, 2.65, 2.66, 2.66]}, "by_charge": {"0": {"nearest_atoms_Å": {"Sb": [2.93, 2.93, 2.94, 2.94]}, "guest_off_its_site_Å": 0.07, "largest_move_of_a_host_atom_Å": 0.33, "the_cell's_moment_μB": 0, "highest_filled_orbital": {"eV": -0.25, "percent_on_the_guest": 4}, "lowest_empty_orbital": {"eV": 1.71, "percent_on_the_guest": 14}}}}, "DD-RSH-CAM": {"moments_and_shares": "Hirshfeld's and Voronoi's, in our DFT code", "nearest_atoms_of_the_replaced_atom_Å": {"Sb": [2.66, 2.66, 2.66, 2.66]}, "by_charge": {"0": {"no_atom_moved_in_this_functional": true, "nearest_atoms_Å": {"Sb": [2.92, 2.92, 2.93, 2.93]}, "guest_off_its_site_Å": 0.07, "largest_move_of_a_host_atom_Å": 0.32, "the_cell's_moment_μB": 0, "highest_filled_orbital": {"eV": -0.24, "percent_on_the_guest": 4}, "lowest_empty_orbital": {"eV": 1.7, "percent_on_the_guest": 14}}}}}, "structure": {"host": {"relaxed_in": "r²SCAN+rVV10", "relaxed_by": "our DFT code", "cell": {"a": 4.338, "c": 6.129}, "sites": [["Ga", "1a", 0, 0, 0], ["Al", "1c", 0.5, 0.5, 0.5], ["Sb", "2g", 0, 0.5, 0.2487]], "starting_structure": "an ordered model of a disordered alloy, made by putting other elements into a structure from the Materials Project or the Crystallography Open Database and relaxing it with the learned potential PET-OMat"}, "defect_in_r²SCAN+rVV10": {"supercell_vectors_Å": [[-4.338, -8.677, -6.129], [4.338, -8.677, 6.129], [-8.677, 4.338, 6.129]], "the_16_nearest_atoms_from_the_guest_by_charge_Å": {"0": [["Sb", 0.01, 2.39, 1.65], ["Sb", 0.0, -2.41, 1.63], ["Sb", 2.36, -0.03, -1.73], ["Sb", -2.35, -0.05, -1.74], ["Ga", -0.01, 4.34, -0.09], ["Al", -2.21, 2.18, 3.06], ["Ga", 4.38, -0.01, -0.03], ["Al", 2.21, -2.23, 3.05], ["Al", 2.22, 2.22, 3.07], ["Ga", 0.03, -4.39, -0.08], ["Al", -2.21, -2.24, 3.07], ["Ga", -4.39, -0.05, -0.1], ["Al", -2.21, 2.16, -3.18], ["Al", 2.21, 2.16, -3.19], ["Al", 2.21, -2.23, -3.18], ["Al", -2.22, -2.23, -3.19]]}}}, "notes": {"on all the methods": ["Charges from +2 to −2 were calculated, in a supercell of 48 atoms whose images lie 11.5 Å apart. There, at one mean-value k-point, away from Γ, VASP relaxed 79 defect structures with PBEsol, and then, with r²SCAN+rVV10, the best at each charge that the defect held. A relaxation stops, often at its first step in the second functional, once it is predicted to gain under 4 meV more in the first or 8 meV in the second (16 after its first step), and that gain is counted. One that runs out of steps may have up to 50 meV left. The size correction (after Kumagai and Oba) uses a static permittivity of 13.6. Of the structures in PBEsol, 48 began from random distortions, at charges of +2, +1, 0 and −1, and 25 of these came to no usable end. Where PBEsol left other forms near the best there, the lowest few were relaxed in r²SCAN+rVV10 too. Last, five in PBEsol began from the best structure of a nearby charge. That stage, with its finds carried to nearby charges, lowered the first supercell's own state by 0.25 eV at 0.", "An electron that might trap itself beside it wasn't sought.", "Only the nearest neighbours are listed, so longer bonds may be left out.", "Every value leaves out spin–orbit coupling, which in r²SCAN+rVV10 narrows the host's gap by 0.21 eV (28%).", "The host was relaxed with its symmetry kept. On a coarser k-mesh that both codes took, VASP's gap with the supercell's PAW files differs from our DFT code's in HSE06 by +0.032 eV (+2.9%), and in DD-RSH-CAM by +0.132 eV (+11.2%). The conduction-band bottom is set by our DFT code's gap, so depths below it from VASP's cells would change by as much against VASP's own.", "DD-RSH-CAM's share of exact exchange comes from the electronic permittivity in r²SCAN, and wasn't made self-consistent. Fitted to the screening in the random-phase approximation on r²SCAN's bands, its inverse range is 1.15 Å⁻¹.", "The search can still miss a lower structure. In 91 settled defects of a random sample, twelve further random starting structures at each charge that they held lowered the least energy at some Fermi level by over 0.1 eV in 11, in r²SCAN's first supercell. The median of those falls was 0.4 eV (17% of the gap), and the largest 1.9 eV. Counting unstable charges too, 27 of 424 states fell by over 0.1 eV. This record's values include no such further random structures.", "At a charge of 0, the stage with random starts replaced the search's earlier state, for a gain of under 0.5 eV. That earlier state didn't go on to any larger supercell or hybrid, where it could be the lower. ", "To scale any error here, 0.1 eV is 9.1% of this crystal's gap in HSE06. The tests and other runs of ours that the methods' notes cite mostly used earlier builds of the programs."], "on r²SCAN+rVV10": ["Aligned by the mean electrostatic potential, HSE06's valence-band top lies 0.23 eV below r²SCAN+rVV10's, and its conduction-band bottom 0.13 eV above r²SCAN+rVV10's, whose gap is 0.73 eV with the supercell's settings. Unless it is said below, a deep level stays put while those edges move, so its depth changes by that edge's shift.", "With r²SCAN+rVV10, VASP also relaxed the states that are stable or nearly so in a larger supercell, of 96 atoms whose images lie 15.0 Å apart, and corrected them likewise. That changed their energies by +0.21 eV at +1 and +0.07 eV at 0. In that cell they and the perfect crystal were last relaxed with four k-points in place of one, which by itself changed their energies by up to 0.04 eV, except that a state with a trapped or a widely spread carrier kept one, and takes that change from a state without it. The results include those changes, while the structures are the first cell's. Any other charge takes the change of the nearest one that was repeated. Counting from the valence-band top, the first cell alone gave no level in the gap.", "Where one more hole or electron leaves the structure and the other spins much as they were, the number of such carriers that are taken to move with their band edge grows by at most one, and beyond the stable charges it doesn't fall. ", "The defect is neutral at every Fermi level, with no level in the gap. No positive state was found to be stable in the gap (though the crossing (+1/0) lies only 0.41 eV inside the valence band).", "At a charge of 0, it has 4 Sb at 2.92 Å, where Ga had 4 Sb at 2.65 Å.", "At a charge of +2 it or the atoms near it can rearrange, but the best such structure that was found misses being stable by 0.70 eV where it comes nearest: it has 6 Sb at 2.96 to 3.37 Å, 1 Ga at 3.01 Å and 2 Al at 3.05 to 3.10 Å, where Ga had 4 Sb at 2.65 Å (of which 1 Sb is now 4.55 Å away), and lies 2.2 Å off the site.", "These energies put the crystal 4 meV per atom above its competing phases of other formulas, which is within the functional's error, so it is taken as level with them, which narrows the chemical potentials' range or fixes them.", "With the Fermi level at the valence-band top, the formation energy is 5.39 eV at a charge of −2. By these runs that charge is never stable, and in a larger cell the defect may not keep it.", "At a charge of +1 and −1, where it isn't stable, the last carriers may be the band's own, which only so small a cell holds near the defect.", "The chemical potentials rest on energies at 0 K in r²SCAN+rVV10, by our DFT code, of the elements, the host and any competing phases, each relaxed within its symmetry and searched for lower magnetic states in small cells. Those phases were picked from lists of known and predicted crystals by earlier calculations and learned potentials' estimates, so one may have been missed. Unmeasured cells that seem to be only the host with a little of the guest weren't counted.", "The formation energy depends only on the difference between the two chemical potentials, and other pairs may give the same."], "on HSE06": ["Our DFT code then relaxed the perfect cell and five of the defect's structures in HSE06, on the same lattice but without dispersion forces. The perfect cell's atoms moved by up to 0.01 Å, which gained 0.00 eV, and the defect's structures were given the same moves beforehand. The valence-band top and the gap of 1.09 eV are HSE06's by our DFT code for the crystal's own cell, whose atoms were relaxed likewise, but on a k-mesh and with its symmetry kept. That hardly changed the gap.", "At each structure's end our DFT code searched for a lower electronic state, with the net spin free. The atoms were held in that search, so it can miss a state that is lower only once they have moved. For the states that count it found none more than 0.03 eV lower.", "With r²SCAN+rVV10, VASP also relaxed the states that are stable or nearly so in a larger supercell, of 96 atoms whose images lie 15.0 Å apart, and corrected them likewise. That changed their energies by +0.21 eV at +1 and +0.07 eV at 0. In that cell they and the perfect crystal were last relaxed with four k-points in place of one, which by itself changed their energies by up to 0.04 eV, except that a state with a trapped or a widely spread carrier kept one, and takes that change from a state without it. HSE06 wasn't run in that cell, and its energies at those charges are given the same changes. Any other charge takes the change of the nearest one that was repeated.", "The defect is neutral at every Fermi level, with no level found in the gap. No positive state was found to be stable in the gap (though the crossing (+1/0) lies only 0.38 eV inside the valence band). No negative state was found to be stable in the gap.", "Counting from the valence-band top, the study from r²SCAN+rVV10's energies, in the same gap, has no level in the gap.", "At a charge of 0, it has 4 Sb at 2.94 Å, where Ga had 4 Sb at 2.65 Å.", "At a charge of +2 it can rearrange, but the best such structure that was found misses being stable by 0.61 eV where it comes nearest: it has 6 Sb at 2.91 to 3.39 Å, 1 Ga at 3.03 Å and 2 Al at 3.06 to 3.12 Å, where Ga had 4 Sb at 2.65 Å (of which 1 Sb is now 4.54 Å away), and lies 2.1 Å off the site.", "The defect's own relaxation in HSE06 gained 0.02 eV at +2, 0.03 eV at +1, 0.00 eV at 0, 0.01 eV at −1 and 0.02 eV at −2."], "on DD-RSH-CAM": ["Our DFT code then relaxed the perfect cell and five of the defect's structures in DD-RSH-CAM, on the same lattice but without dispersion forces. The perfect cell's atoms moved by up to 0.02 Å, which gained 0.02 eV, and the defect's structures were given the same moves beforehand. The valence-band top and the gap of 1.16 eV are DD-RSH-CAM's by our DFT code for the crystal's own cell, whose atoms were relaxed likewise, but on a k-mesh and with its symmetry kept. That narrowed the gap by 0.01 eV. DD-RSH-CAM's share of exact exchange falls from 100% at short range to 8% at long range, which is the inverse of the crystal's electronic permittivity, and is half way between at 0.4 Å.", "At each structure's end our DFT code searched for a lower electronic state, with the net spin free. The atoms were held in that search, so it can miss a state that is lower only once they have moved. For the states that count it found none more than 0.03 eV lower.", "With r²SCAN+rVV10, VASP also relaxed the states that are stable or nearly so in a larger supercell, of 96 atoms whose images lie 15.0 Å apart, and corrected them likewise. That changed their energies by +0.21 eV at +1 and +0.07 eV at 0. In that cell they and the perfect crystal were last relaxed with four k-points in place of one, which by itself changed their energies by up to 0.04 eV, except that a state with a trapped or a widely spread carrier kept one, and takes that change from a state without it. DD-RSH-CAM wasn't run in that cell, and its energies at those charges are given the same changes. Any other charge takes the change of the nearest one that was repeated.", "The defect is neutral at every Fermi level, with no level found in the gap. No positive state was found to be stable in the gap (though the crossing (+1/0) lies only 0.23 eV inside the valence band). No negative state was found to be stable in the gap (though the crossing (0/−1) lies only 0.42 eV inside the conduction band).", "Counting from the valence-band top, the study from r²SCAN+rVV10's energies, in HSE06's gap of 1.1 eV, has no level in the gap.", "At a charge of 0, it has 4 Sb at 2.92 Å, where Ga had 4 Sb at 2.66 Å.", "At a charge of +2 it can rearrange, but the best such structure that was found misses being stable by 0.39 eV where it comes nearest: it has 6 Sb at 2.92 to 3.39 Å, 1 Ga at 3.03 Å and 2 Al at 3.05 to 3.11 Å, where Ga had 4 Sb at 2.66 Å (of which 1 Sb is now 4.51 Å away), and lies 2.1 Å off the site.", "The defect's own relaxation in DD-RSH-CAM gained 0.03 eV at +2, 0.03 eV at +1, 0.00 eV at 0, 0.02 eV at −1 and 0.03 eV at −2."]}, "run_times": ["HSE06 single point, with a search for lower states, in our DFT code (48 atoms): 128 s on 8 vCPUs (AMD EPYC).", "HSE06 relaxation, with a search for lower states, in our DFT code, 6 runs (48 atoms): 73 to 781 s each on 8 vCPUs (AMD EPYC, Intel Xeon).", "HSE06 band edges of the host in our DFT code (4 atoms): 7 s on 16 vCPUs (AMD EPYC).", "HSE06 relaxation of the host's own cell in our DFT code (4 atoms): 20 s on 8 vCPUs (Intel Xeon).", "HSE06 band edges of the host in our DFT code (4 atoms): 28 s on 8 vCPUs (Intel Xeon).", "DD-RSH-CAM single point, with a search for lower states, in our DFT code (48 atoms): 149 s on 8 vCPUs (AMD EPYC).", "DD-RSH-CAM relaxation, with a search for lower states, in our DFT code, 6 runs (48 atoms): 109 to 788 s each on 8 vCPUs (AMD EPYC, Intel Xeon).", "DD-RSH-CAM band edges of the host in our DFT code (4 atoms): 7 s on 16 vCPUs (AMD EPYC).", "DD-RSH-CAM relaxation of the host's own cell in our DFT code (4 atoms): 11 s on 8 vCPUs (AMD EPYC).", "DD-RSH-CAM band edges of the host in our DFT code (4 atoms): 43 s on 8 vCPUs (Intel Xeon).", "HSE06 single point of a reference in our DFT code, 2 runs (2 to 4 atoms): 20 to 23 s each on 8 vCPUs (AMD EPYC).", "r²SCAN+rVV10 single point, with a search for lower states, in our DFT code, 2 runs (48 atoms): 34 to 51 s each on 8 vCPUs (AMD EPYC).", "r²SCAN+rVV10 single point of a reference in our DFT code, 2 runs (2 to 4 atoms): 6 to 9 s each on 8 vCPUs (AMD EPYC)."]}